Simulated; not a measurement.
{"formula": "BaPtAl2", "space_group": "R-3m", "property": "orbital make-up of the electronic states", "method": {"name": "r²SCAN, with Löwdin's projections of the states", "program": "our DFT code", "known_error": "In our tests on 61 crystals, our DFT code and VASP agreed within 0.05 eV on a centre and 1 point on a share nine times in ten, but another choice of orbitals often changes a share by 10 to 60% of itself, and typically moves a centre by 0.1 eV, or by 0.3 for an early metal's d and 0.7 for a metal's p."}, "notes": ["Our DFT code projects the states on free atoms' orbitals, made orthogonal by Löwdin's method, and our own script averages over energy, so counts and shares are approximate.", "A shell's centre is the mean energy of the middle 80% of its filled states, over all its element's atoms, and its marks are the means around their 10% and 90% points. Its count includes its share of the bonds, so a formally empty shell has one too.", "Energies are from the Fermi level, and states are counted down to −12 eV, or −17 for Ba 5p and Al 3p. A shell may have gaps between its marks, so its centre is a mean and needn't be a level. Weight in a distant band can pull a mark far out, and the centre too.", "Densities of states are of both spins, and are converged to about 5%, except beside narrow peaks and in dips. Those at the Fermi level are averaged over about 0.1 eV, so beside a steep edge they take in its tail.", "The rest of the states lies in shells that aren't named, such as most elements' outer s, or in no orbital, as between the atoms. Most metals' empty p shells aren't projected on, so their neighbours' counts and shares take in part of that weight.", "The empty d shell of Ba is projected on for the shares, and not for the counts.", "The d shell of Ba is wide enough to take in part of the neighbours' states, so its weight at the Fermi level can be too high.", "These states are calculated without spin–orbit coupling, which would split Ba 5p and Pt 5d.", "The remaining notes are on the crystal's structure and ground state.", "r²SCAN can give a metal moments that are too large, or that the real one lacks, and can choose the wrong order."], "values": {"filled_shells": {"Ba 5p": {"electrons_per_atom": 6.0, "centre_eV": -13.97, "lower_mark_eV": -14.2, "upper_mark_eV": -13.7}, "Pt 5d": {"electrons_per_atom": 9.1, "centre_eV": -3.75, "lower_mark_eV": -5.4, "upper_mark_eV": -2.5}, "Al 3p": {"electrons_per_atom": 2.5, "centre_eV": -2.95, "lower_mark_eV": -7.4, "upper_mark_eV": -0.4}}, "states_at_the_fermi_level_per_eV_per_atom": 0.55, "mean_states_per_eV_per_atom_in_ranges_from_the_fermi_level": {"−1.5 to 0 eV": 0.48, "−0.3 to 0 eV": 0.58, "0 to 0.3 eV": 0.54, "0 to 1.5 eV": 0.5}, "shares_at_the_fermi_level_percent": {"Al 3p": 40, "Ba 5d": 38, "Pt 5d": 9, "the rest": 13}, "states_at_the_fermi_level_per_eV_per_atom_of_its_element": {"Ba 5d": 0.83, "Pt 5d": 0.2, "Al 3p": 0.44}}, "structure": {"cell": {"a": 4.327, "c": 18.474}, "sites": [["Ba", "3a", 0, 0, 0], ["Pt", "3b", 0, 0, 0.5], ["Al", "6c", 0, 0, 0.1947]], "relaxed_in": "r²SCAN", "starting_structure": "a calculated one from the Alexandria database"}, "ground_state": {"method": "r²SCAN", "program": "our DFT code", "energy_above_hull_meV_per_atom": 53, "magnetic_order": "ferromagnetic"}, "notes_on_the_results": {"notes": ["Within 1.5 eV of the Fermi level the density of states, per eV and atom and averaged over about 0.1 eV, is highest (0.64) at +0.65 eV. Within 1.5 eV of the Fermi level it is lowest (0.30) at −1.15 eV.", "The remaining notes are on the crystal's structure and ground state.", "The crystal lies 53 meV per atom above another structure of this formula, one built by analogy with a form of BaPtIn₂, in space group Cmcm."]}, "run_times": {"this_property": ["Our DFT code, r²SCAN single point with density of states, 2 runs (4 atoms, 10×10×10 k-mesh, 18×18×18 k-mesh for the density of states, spin-polarised): 20 to 25 s each on 16 vCPUs (AMD EPYC).", "Of these, the runs added for the analysis of the shells (methods run: r²SCAN) used 6.7 vCPU-minutes.", "Of these, the runs added for the analysis of the Fermi level (methods run: r²SCAN) used 5.3 vCPU-minutes.", "A calculation may also rest on runs that weren't added for it."]}}